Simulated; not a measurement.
{"formula": "Nb3MnRh4", "space_group": "Pmma", "property": "orbital make-up of the electronic states", "method": {"name": "r²SCAN, with Löwdin's projections of the states", "program": "our DFT code", "known_error": "In our tests on 61 crystals, our DFT code and VASP agreed within 0.05 eV on a centre and 1 point on a share nine times in ten, but another choice of orbitals often changes a share by 10 to 60% of itself, and typically moves a centre by 0.1 eV, or by 0.3 for an early metal's d and 0.7 for a metal's p."}, "notes": ["Our DFT code projects the states on free atoms' orbitals, made orthogonal by Löwdin's method, and our own script averages over energy, so counts and shares are approximate.", "A shell's centre is the mean energy of the middle 80% of its filled states, over all its element's atoms, and its marks are the means around their 10% and 90% points. Its count includes its share of the bonds, so a formally empty shell has one too.", "Energies are from the Fermi level, and states are counted down to −12 eV, or −17 for Nb 4d. A shell may have gaps between its marks, so its centre is a mean and needn't be a level. Weight in a distant band can pull a mark far out, and the centre too.", "Densities of states are of both spins, and are converged to about 5%, except beside narrow peaks and in dips. Those at the Fermi level are averaged over about 0.1 eV, so beside a steep edge they take in its tail.", "The rest of the states lies in shells that aren't named, such as most elements' outer s, or in no orbital, as between the atoms. Most metals' empty p shells aren't projected on, so their neighbours' counts and shares take in part of that weight.", "The remaining notes are on the crystal's structure and ground state.", "r²SCAN can give a metal moments that are too large, or that the real one lacks, and can choose the wrong order."], "structure": {"cell": {"a": 9.022, "b": 5.67, "c": 4.765}, "sites": [["Nb", "2a", 0, 0, 0], ["Nb", "2e", 0.25, 0, 0.3885], ["Nb", "2f", 0.25, 0.5, 0.3601], ["Mn", "2b", 0, 0.5, 0], ["Rh", "4h", 0, 0.2545, 0.5], ["Rh", "4k", 0.25, 0.2564, 0.8715]], "relaxed_in": "r²SCAN", "starting_structure": "a calculated one from the Alexandria database"}, "values": {"filled_shells": {"Nb 4d": {"electrons_per_atom": 4.1, "centre_eV": -2.69, "lower_mark_eV": -5.0, "upper_mark_eV": -0.4}, "Mn 3d": {"electrons_per_atom": 5.5, "centre_eV": -3.07, "lower_mark_eV": -4.8, "upper_mark_eV": -1.1}, "Rh 4d": {"electrons_per_atom": 8.2, "centre_eV": -3.04, "lower_mark_eV": -4.8, "upper_mark_eV": -1.1}}, "states_at_the_fermi_level_per_eV_per_atom": 0.67, "mean_states_per_eV_per_atom_in_ranges_from_the_fermi_level": {"−1.5 to 0 eV": 0.92, "−0.3 to 0 eV": 0.64, "0 to 0.3 eV": 0.71, "0 to 1.5 eV": 0.8}, "shares_at_the_fermi_level_percent": {"Nb 4d": 49, "Rh 4d": 30, "Mn 3d": 8, "the rest": 12}, "states_at_the_fermi_level_per_eV_per_atom_of_its_element": {"Nb 4d": 0.88, "Mn 3d": 0.44, "Rh 4d": 0.41}}, "ground_state": {"method": "r²SCAN", "program": "our DFT code", "energy_above_hull_meV_per_atom": 18, "magnetic_order": "antiferromagnetic"}, "notes_on_the_results": {"notes": ["Within 1.5 eV of the Fermi level the density of states, per eV and atom and averaged over about 0.1 eV, is highest (1.27) at the upper end of that range. Within 1.5 eV of the Fermi level it is lowest (0.62) at −0.15 eV."]}, "run_times": {"this_property": ["Our DFT code, r²SCAN single point with density of states (32 atoms, 96 k-points, 672-point k-mesh for the density of states, spin-polarised): 4.9 min on 16 vCPUs (Intel Xeon)."]}}